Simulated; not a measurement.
{"series": "Defects on Mg's site in MgO, at a charge of +3, as scatterers of heat", "what_changes": "the guest", "about": "These values are gathered from the members' own records, and the series may have further members that aren't given here. A pair of members is compared in the methods that have both. The methods disagree on it if two put it in opposite orders, each by more than any stated margin, and it's otherwise too close to tell if one is within that margin. Signs are counted likewise. A percentage is null where the mean size is within the margin. Agreement between methods doesn't show that they're right.", "quantities": [{"quantity": "the thermal resistivity that 1e20 defects per cm³ add at 300 K, in m K/kW", "methods_and_checks": ["Each value is from VASP's force constants in that method, our T-matrix for one defect, and phono3py's Boltzmann equation, with our own sum over the three lowest branches. HSE06 and PBEsol take part of their force constants from r²SCAN, so the three aren't independent. Scattering by free carriers is left out, and for dopants that give them the measured added resistivity is typically four times r²SCAN's. For other impurities r²SCAN's is typically off by a factor of 1.6, either way. Both missed our pass mark of 1.5. Defects nearly always lower the conductivity, so the tally of signs says little here."], "members": [{"member": "P", "r²SCAN": 6.01, "HSE06": 5.73, "PBEsol": 6.31}, {"member": "As", "r²SCAN": 7.46, "HSE06": 7.36, "PBEsol": 8.06}, {"member": "Nb", "r²SCAN": 9.44, "HSE06": 9.51, "PBEsol": 10.4}, {"member": "Sb", "r²SCAN": 10.2, "HSE06": 10.1, "PBEsol": 10.8}, {"member": "Bi", "r²SCAN": 13.7, "HSE06": 13.7, "PBEsol": 14.0}], "agreement": {"all methods": {"on_each_member's_sign": {"agree": 5, "disagree": 0}, "on_each_pair's_order": {"agree": 10, "disagree": 0}}, "HSE06 against r²SCAN": {"on_each_member's_sign": {"agree": 5, "disagree": 0}, "on_each_pair's_order": {"agree": 10, "disagree": 0}, "mean_difference": -0.082, "mean_absolute_difference_as_percent_of_the_mean_size": 1.2, "mean_absolute_difference_in_changes_between_members_as_percent_of_their_mean_size": 4.4}, "PBEsol against r²SCAN": {"on_each_member's_sign": {"agree": 5, "disagree": 0}, "on_each_pair's_order": {"agree": 10, "disagree": 0}, "mean_difference": 0.552, "mean_absolute_difference_as_percent_of_the_mean_size": 5.9, "mean_absolute_difference_in_changes_between_members_as_percent_of_their_mean_size": 8.9}}}, {"quantity": "the fall in the conductivity, as a mean over directions, at 300 K with 1e20 defects per cm³, in per cent", "methods_and_checks": ["Each value is from VASP's force constants in that method, our T-matrix for one defect, and phono3py's Boltzmann equation, with our own sum over the three lowest branches. HSE06 and PBEsol take part of their force constants from r²SCAN, so the three aren't independent. Scattering by free carriers is left out, and for dopants that give them the measured added resistivity is typically four times r²SCAN's. For other impurities r²SCAN's is typically off by a factor of 1.6, either way. Both missed our pass mark of 1.5. Defects nearly always lower the conductivity, so the tally of signs says little here."], "members": [{"member": "P", "r²SCAN": 23.2, "HSE06": 22.7, "PBEsol": 24.2}, {"member": "As", "r²SCAN": 27.3, "HSE06": 27.4, "PBEsol": 28.9}, {"member": "Nb", "r²SCAN": 32.2, "HSE06": 32.8, "PBEsol": 34.4}, {"member": "Sb", "r²SCAN": 33.9, "HSE06": 34.2, "PBEsol": 35.3}, {"member": "Bi", "r²SCAN": 40.8, "HSE06": 41.2, "PBEsol": 41.5}], "agreement": {"margin": 1.0, "all methods": {"on_each_member's_sign": {"agree": 5, "disagree": 0}, "on_each_pair's_order": {"agree": 9, "disagree": 0, "too_close_to_tell": 1}}, "HSE06 against r²SCAN": {"on_each_member's_sign": {"agree": 5, "disagree": 0}, "on_each_pair's_order": {"agree": 10, "disagree": 0}, "mean_difference": 0.18, "mean_absolute_difference_as_percent_of_the_mean_size": 1.2, "mean_absolute_difference_in_changes_between_members_as_percent_of_their_mean_size": 6.0}, "PBEsol against r²SCAN": {"on_each_member's_sign": {"agree": 5, "disagree": 0}, "on_each_pair's_order": {"agree": 9, "disagree": 0, "too_close_to_tell": 1}, "mean_difference": 1.38, "mean_absolute_difference_as_percent_of_the_mean_size": 4.4, "mean_absolute_difference_in_changes_between_members_as_percent_of_their_mean_size": 8.6}}}, {"quantity": "the guest's mean stiffness against being moved alone, as a change in per cent from that of the atom that it replaces", "methods_and_checks": ["Each value is from VASP's force constants in that method, our T-matrix for one defect, and phono3py's Boltzmann equation, with our own sum over the three lowest branches. HSE06 and PBEsol take part of their force constants from r²SCAN, so the three aren't independent. Scattering by free carriers is left out, and for dopants that give them the measured added resistivity is typically four times r²SCAN's. For other impurities r²SCAN's is typically off by a factor of 1.6, either way. Both missed our pass mark of 1.5."], "members": [{"member": "P", "r²SCAN": 166.0, "HSE06": 189.0, "PBEsol": 173.0}, {"member": "As", "r²SCAN": 191.0, "HSE06": 207.0, "PBEsol": 188.0}, {"member": "Nb", "r²SCAN": 167.0, "HSE06": 170.0, "PBEsol": 166.0}, {"member": "Sb", "r²SCAN": 249.0, "HSE06": 261.0, "PBEsol": 243.0}, {"member": "Bi", "r²SCAN": 217.0, "HSE06": 227.0, "PBEsol": 211.0}], "agreement": {"margin": 2.0, "all methods": {"on_each_member's_sign": {"agree": 5, "disagree": 0}, "on_each_pair's_order": {"agree": 9, "disagree": 0, "too_close_to_tell": 1}}, "HSE06 against r²SCAN": {"on_each_member's_sign": {"agree": 5, "disagree": 0}, "on_each_pair's_order": {"agree": 9, "disagree": 0, "too_close_to_tell": 1}, "mean_difference": 12.8, "mean_absolute_difference_as_percent_of_the_mean_size": 6.5, "mean_absolute_difference_in_changes_between_members_as_percent_of_their_mean_size": 21.3}, "PBEsol against r²SCAN": {"on_each_member's_sign": {"agree": 5, "disagree": 0}, "on_each_pair's_order": {"agree": 9, "disagree": 0, "too_close_to_tell": 1}, "mean_difference": -1.8, "mean_absolute_difference_as_percent_of_the_mean_size": 2.3, "mean_absolute_difference_in_changes_between_members_as_percent_of_their_mean_size": 14.4}}}]}